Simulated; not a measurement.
{"formula": "VCrGe", "space_group": "Pnma", "property": "electric field gradients and quadrupole couplings", "method": {"name": "r²SCAN", "program": "dft", "known_error": "In our tests on 74 crystals, none a known magnet or with a U, 83 quadrupole couplings lay typically 10% from the measured ones, but small ones can be far off, and in four salts with nearly degenerate d orbitals Fe's Mössbauer splittings were mostly 1.6 to 3 times too large."}, "notes": ["The gradients are for atoms at rest. Vzz is the tensor's principal value of largest size. A coupling is the size of eQVzz/h, for the isotope's tabulated quadrupole moment Q (Stone, IAEA, INDC(NDS)-0833, 2021).", "The gradients are those of the magnetic state, whose order, uneven filling of the orbitals or slight distortion can give a site a gradient or an asymmetry that the structure's symmetry forbids. Where it makes a site's atoms differ, the largest is given. An NQR line leaves out the hyperfine field of that order, which would split it.", "The remaining notes are on the crystal's structure and ground state.", "r²SCAN puts the magnetic metals Cr, Fe and Co too low in energy beside many of their compounds, so one that has been made can seem unstable, most of all where that element is among its competing phases.", "r²SCAN can give a metal moments that are too large, or that the real one lacks, and can choose the wrong order.", "r²SCAN's large moments on V or Cr made several metals' volumes over 5% too large in our tests."], "caution": "Some of these results are doubtful; see the notes after them.", "values": {"sites": {"V": {"Vzz_1e21_V_per_m2": 0.41, "asymmetry": 0.64, "Vzz_axis": "towards a neighbouring Cr", "isotope": "51V", "quadrupole_coupling_size_MHz": 0.513, "highest_NQR_line_MHz": 0.105}, "Cr": {"Vzz_1e21_V_per_m2": 2.89, "asymmetry": 0.43, "isotope": "53Cr", "quadrupole_coupling_size_MHz": 10.5, "highest_NQR_line_MHz": 5.4}, "Ge": {"Vzz_1e21_V_per_m2": 6.3, "asymmetry": 0.58, "isotope": "73Ge", "quadrupole_coupling_size_MHz": 29.9, "highest_NQR_line_MHz": 4.84}}}, "structure": {"cell": {"a": 5.351, "b": 4.047, "c": 7.862}, "sites": [["V", "4c", 0.0696, 0.25, 0.2327], ["Cr", "4c", 0.1897, 0.25, 0.5677], ["Ge", "4c", 0.1966, 0.25, 0.8925]], "relaxed_in": "r²SCAN", "starting_structure": "a guess, made by putting other elements into a known structure and scaling its cell"}, "ground_state": {"method": "r²SCAN", "program": "dft", "energy_above_hull_meV_per_atom": 60, "magnetic_order": "ferrimagnetic"}, "notes_on_the_results": {"notes": ["By Löwdin's projections, V's d orbitals hold 3.93 electrons, and dxy + dx²−y² − (dxz + dyz)/2 − dz² is −0.03, with z along the axis of Vzz. These counts move charge from anions to cations, so they compare only between sites with like neighbours, and to about 0.03 electron. A positive imbalance makes Vzz more positive, but uneven p orbitals, which aren't counted, often outweigh it.", "At Cr and Ge, a coarser mesh of k-points may change the gradient by up to a quarter, or by 0.04 × 10²¹ V/m² where it is small.", "The remaining notes are on the crystal's structure and ground state.", "The crystal's relaxation moved far from the starting structure."]}, "run_times": {"this_property": ["r²SCAN single point with electric field gradients, 2 runs (12 atoms, spin-polarised): 36 s (504 k-points) and 74 s (1,080 k-points) on 16 vCPUs (AMD EPYC).", "r²SCAN single point (12 atoms, 504 k-points, spin-polarised): 47 s on 16 vCPUs (AMD EPYC).", "Together these used 42 vCPU-minutes."]}}